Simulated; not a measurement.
{"formula": "NaCuNiF6", "space_group": "P-31c", "property": "magnetic ground state among collinear orders", "method": {"name": "r²SCAN+U (U = 3 eV on Cu and 2.4 eV on Ni)", "program": "dft", "known_error": "On oxides and halides with a U in our tests, it told rightly whether a magnet has a net moment or is an antiferromagnet in 158 of 184, missed measured ordered moments by 0.3 μB on average, and gave an order to 10 of 11 that really have none. Its competing phases and elements may have used any of our builds. Put on one zero, their energies agreed within 0.13 meV per atom in nine of ten, but about one magnetic run in fifty ended in another state."}, "notes": ["The moments are spins alone, and a site's is that within a sphere whose radius is about 0.4 of its atom's shortest bond.", "In our tests on five chlorides and bromides, the gap in r²SCAN with a U was up to 1.5 eV too narrow. We have tested no fluoride, whose gap may be several eV too narrow.", "Where Cu is beyond divalent, the gap and the moments can be false: r²SCAN with a U gave both to LaCuO₃, whose films are paramagnetic metals (Wang et al., arXiv:2504.07369, 2025)."], "caution": "Some of these results are doubtful; see the notes after them.", "values": {"magnetic_order": "antiferromagnetic", "kind_of_order_is_decided_in_this_method": false, "net_moment_μB_per_formula_unit": 0.0, "site_moments_μB": {"Cu": [1.21, -1.21], "Ni": [1.77, -1.77], "F": [0.16, -0.16]}, "list_of_orders": [{"order": "the ground state's order (spins opposed in none of the Cu–Ni pairs at 2.95 Å, all at 4.87 Å and none at 5.90 Å)", "energy_meV_per_magnetic_atom": -0.3}, {"order": "spins opposed in none of the Cu–Ni pairs at 2.95 Å, half at 4.87 Å and none at 5.90 Å", "energy_meV_per_magnetic_atom": -0.1}, {"order": "parallel spins", "energy_meV_per_magnetic_atom": 0}, {"order": "spins opposed in 1/3 of the Cu–Ni pairs at 2.95 Å, none at 4.87 Å and all at 5.90 Å", "energy_meV_per_magnetic_atom": 0.8}, {"order": "Cu opposed to Ni (spins opposed in all of the Cu–Ni pairs at 2.95 Å, all at 4.87 Å and all at 5.90 Å)", "energy_meV_per_magnetic_atom": 2.7}]}, "structure": {"cell": {"a": 5.111, "c": 9.74}, "sites": [["Na", "2b", 0, 0, 0], ["Cu", "2c", "1/3", "2/3", 0.25], ["Ni", "2d", "2/3", "1/3", 0.25], ["F", "12i", 0.0161, 0.3677, 0.1421]], "relaxed_in": "r²SCAN+U (U = 3 eV on Cu and 2.4 eV on Ni)", "starting_structure": "a calculated one from the Alexandria database"}, "ground_state": {"method": "r²SCAN+U", "program": "dft", "energy_above_hull_meV_per_atom": 0}, "notes_on_the_results": {"notes": ["By their coarse meshes of k-points, the list's energies can be several meV off.", "The magnetic order is undecided, since the lowest states are too close to rank with confidence. One of them has a net moment of 4.0 μB per formula unit, and the values are for another. Spins are parallel out to 2.95 Å, and opposed in all of the Cu–Ni pairs at 4.87 Å and in none of the Cu–Cu pairs at 5.11 Å. The spins form alternating (001) layers, 4.9 Å apart.", "This is the lowest state found from 16 collinear starts. The list's distances and energies, per Cu or Ni atom, are from rougher runs with fewer k-points, on the structure relaxed from parallel spins. With the full k-points, and relaxed only where that promised a gain, this state lies 0.3 meV per Cu or Ni atom below parallel spins. Relaxing this order promised next to no gain, so its structure is the one to which the parallel start relaxed. In the rougher runs, an opposed order at +1.0 meV per Cu or Ni atom has a gap in r²SCAN+U that is 0.06 eV wider than parallel spins'. The list leaves out further states, from +0.9 up."]}}